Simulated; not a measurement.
{"formula": "Ba2GaGeN", "space_group": "P2_1/m", "property": "pair of antisites", "of": {"defect": "Ga and Ge on each other's sites", "charge": 0}, "method": {"name": "r²SCAN+rVV10 supercell, relaxed in a fixed cell", "program": "dft", "known_error": "It wasn't checked against measurement; in our tests larger cells changed it by up to 0.52 eV, and may change it by more where the two atoms aren't neighbours or leave their sites."}, "notes": ["Two nearby atoms of unlike elements, from among Ba, Ga and Ge, were exchanged in a supercell of 60 atoms that repeats every 11.1 Å, and all atoms were relaxed in the fixed cell.", "Only the neutral defect was calculated, though in a crystal with a gap a charged one may cost less.", "An element's sites are numbered in the order in which the structure lists them."], "caution": "The crystal's structure or ground state is in some doubt; see the notes after the results.", "values": {"energy_to_exchange_two_nearby_atoms_eV": 0.67}, "structure": {"cell": {"a": 7.246, "b": 4.184, "c": 9.265, "beta": 108.86}, "sites": [["Ba", "2e", 0.1887, 0.25, 0.3819], ["Ba", "2e", 0.2033, 0.25, 0.9609], ["Ga", "2e", 0.5398, 0.25, 0.754], ["Ge", "2e", 0.6575, 0.25, 0.297], ["N", "2e", 0.8146, 0.25, 0.8281]], "relaxed_in": "r²SCAN+rVV10", "starting_structure": "a measured one from the Crystallography Open Database"}, "ground_state": {"method": "r²SCAN+rVV10", "program": "dft", "energy_above_hull_meV_per_atom": 0, "magnetic_order": "none"}, "notes_on_the_results": {"notes": ["The cheapest pair that stays exchanged is Ga–Ge (2.49 Å), whose exchange takes 0.67 eV.", "The mean distance to the atoms that were nearest to each site goes from 1.89 to 1.86 Å with Ge on Ga's site (1 N) and from 2.49 to 2.49 Å with Ga on Ge's site (1 Ge and 1 Ga).", "The crystal's gap in r²SCAN+rVV10 is 0.10 eV, and the swap leaves no level deep in it, and no free electrons or holes.", "A learned potential (PET-OMat) gave DFT its first guess, and found no other low minimum by pushing the atoms around this pair, leaving aside any in which it goes back. Ba1–Ge (3.67 Å) and Ba1–Ge (3.51 Å) don't count, since on relaxing one of the two atoms goes back to its own site. Further pairs were relaxed only with that potential, which puts Ba1–Ga (3.38 Å), Ba1–Ga (3.56 Å), Ba2–Ga (3.41 Å) and 4 more higher, though it can misrank them.", "The remaining notes are on the crystal's structure and ground state.", "In r²SCAN+rVV10, a gap as narrow as this crystal's is often half the real one, or less."]}, "run_times": {"this_property": ["The learned potential PET-OMat, relaxations of a supercell with an antisite pair (60 atoms, 10 defect positions): 66 s on 16 vCPUs (AMD EPYC).", "r²SCAN+rVV10 relaxation in a fixed cell, 4 runs (60 atoms, 8 k-points): from 22 s (5 steps) to 4.9 min (20 steps) on 16 vCPUs, summing to 10 min.", "r²SCAN+rVV10 single point, 8 runs: from 18 s (10 atoms, 216 k-points) to 2.9 min (60 atoms, 8 k-points, spin-polarised) on 16 vCPUs (Intel Xeon), summing to 15 min.", "r²SCAN+rVV10 single point (10 atoms, 48 k-points): 23 s on 4 vCPUs (Intel Xeon).", "Together these used 7.0 vCPU-hours.", "Its runs, timed or not, include those on the perfect crystal."]}}